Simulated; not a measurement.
{"formula": "MnPt5Cu4", "space_group": "Pmma", "property": "relaxed structure and formation energy", "method": {"name": "r²SCAN", "program": "our DFT code", "known_error": "On magnetic metals in our tests, it missed measured formation enthalpies by 0.08 eV per atom and volumes by 2% on average. Its competing phases and elements may have used any of our builds. Put on one zero, their energies agreed within 0.13 meV per atom in nine of ten, but about one magnetic run in fifty ended in another state."}, "notes": ["A learned potential took the relaxation's first steps, and DFT finished it. No distortion of lower symmetry was looked for, except any that an order of spins or orbitals brings, so the crystal may be unstable against one.", "The values with spin–orbit coupling rest on a further run, with no atom moved and the spins started along c. All the others leave it out. In our tests on six compounds, our DFT code and VASP differed by 0.01 eV per atom on average in the coupling's effect on the formation energy.", "The hull is built from a list of measured and predicted phases of these elements, in the same method. Most of those were relaxed by a learned potential and then loosely by DFT, which in a few left the potential's cell as it was.", "In our tests the cohesive energies of 22 transition metals missed by 0.4 eV per atom on average, and a compound carries its elements' errors in proportion.", "The states at the Fermi level are averaged over about 0.1 eV.", "A label such as Pt1 counts that element's sites, in the structure's order.", "The formation energy is relative to antiferromagnetic δ-Mn (lower in r²SCAN than its usual form), fcc Pt and fcc Cu.", "Our list of phases has no other structure of this formula, so none was compared.", "r²SCAN can give a metal moments that are too large, or that the real one lacks, and can choose the wrong order."], "caution": "Some of these results are doubtful; see the notes after them.", "values": {"formation_energy_eV_per_atom": -0.257, "energy_above_hull_meV_per_atom": 51, "cohesive_energy_eV_per_atom": 4.98, "band_gap_eV": 0.0, "states_at_fermi_level_per_eV_per_atom": 0.5, "unenhanced_sommerfeld_coefficient_mJ_per_K2_per_mol_of_atoms": 1.18, "density_g_per_cm3": 15.57, "volume_Å3_per_atom": 13.7, "magnetic_order": "antiferromagnetic", "kind_of_order_is_decided_in_this_method": true, "net_moment_μB_per_formula_unit": 0.0, "formation_energy_with_spin_orbit_eV_per_atom": -0.239, "band_gap_with_spin_orbit_eV": 0.0, "states_at_fermi_level_with_spin_orbit_per_eV_per_atom": 0.53, "dimensions_of_bonding": 3, "is_polar": false, "nearest_neighbours_Å": {"Pt–Cu": 2.59, "Mn–Pt": 2.66}, "neighbours": {"Mn": "8 Pt (6 at 2.66 and 2 at 2.67 Å), 2 Mn at 2.90 Å and 2 Cu at 2.93 Å", "Pt1": "8 Cu (2 at 2.60, 4 at 2.62 and 2 at 2.63 Å) and 4 Pt (2 at 2.81 and 2 at 2.86 Å) [anticuboctahedron]", "Pt2": "4 Cu (1 at 2.60, 2 at 2.63 and 1 at 2.67 Å), 4 Mn (3 at 2.66 and 1 at 2.67 Å) and 4 Pt (1 at 2.82, 2 at 2.89 and 1 at 2.98 Å)", "Pt3": "8 Cu at 2.59 to 2.63 Å and 4 Pt (1 at 2.81, 1 at 2.82 and 2 at 2.86 Å) [anticuboctahedron]", "Cu1": "8 Pt at 2.59 to 2.67 Å, 3 Cu (1 at 2.79 and 2 at 2.84 Å) and 1 Mn at 2.93 Å [anticuboctahedron]", "Cu2": "8 Pt (2 at 2.60, 4 at 2.62 and 2 at 2.63 Å) and 4 Cu (1 at 2.79, 1 at 2.80 and 2 at 2.83 Å) [anticuboctahedron]"}, "lowest_mixture_of_other_formulas": [{"formula": "PtCu", "space_group": "R-3m", "share_of_atoms": 0.6, "formation_energy_eV_per_atom": -0.184, "structure_is_from": "the Materials Project"}, {"formula": "MnPt2Cu", "space_group": "P4/mmm", "share_of_atoms": 0.4, "formation_energy_eV_per_atom": -0.491, "structure_is_from": "OQMD"}], "energy_above_that_mixture_meV_per_atom": 51}, "structure": {"cell": {"a": 4.36, "b": 14.232, "c": 4.414}, "sites": [["Mn", "2e", 0.25, 0, 0.2169], ["Pt", "2f", 0.25, 0.5, 0.709], ["Pt", "4k", 0.25, 0.1047, 0.7148], ["Pt", "4k", 0.25, 0.3027, 0.7089], ["Cu", "4k", 0.25, 0.2057, 0.2056], ["Cu", "4k", 0.25, 0.4015, 0.2046]], "relaxed_in": "r²SCAN", "before_relaxation": {"source": "a calculated one from the Alexandria database", "space_group": "P4/mmm", "cell": {"a": 3.112, "c": 14.534}, "sites": [["Mn", "1a", 0, 0, 0], ["Pt", "1d", 0.5, 0.5, 0.5], ["Pt", "2h", 0.5, 0.5, 0.1031], ["Pt", "2h", 0.5, 0.5, 0.3019], ["Cu", "2g", 0, 0, 0.2044], ["Cu", "2g", 0, 0, 0.401]]}}, "notes_on_the_results": {"notes": ["In a separate calculation of its elastic constants at 0 K, a strain lowered the structure's energy, so it came out mechanically unstable. These values are for it undistorted.", "The crystal's relaxation began in space group P4/mmm with 10 atoms in the primitive cell, and didn't keep that symmetry.", "Against the structure on which the magnetic orders were first compared, the lowest one's relaxation strains the crystal by up to 2.1% and shifts atoms by up to 0.20 Å."]}, "run_times": {"relaxation_and_ground_state": ["The learned potential PET-OMat, first guess at the structure, which DFT may not use (10 atoms): 9 s on 4 vCPUs (Intel Xeon).", "Our DFT code, r²SCAN single point, 5 runs (spin-polarised): from 27 s (10 atoms, 64 k-points) to 69 s (20 atoms, 128 k-points, light settings) on 4 vCPUs (Intel Xeon), summing to 4.0 min.", "Our DFT code, r²SCAN single point, 8 runs (spin-polarised): from 10 s (20 atoms, 128 k-points, light settings) to 1.9 min (40 atoms, 200 k-points) on 16 vCPUs, summing to 4.5 min.", "Our DFT code, r²SCAN relaxation, 2 runs (spin-polarised): 14 s (10 atoms, 288 k-points, 5 steps) and 2.5 min (40 atoms, 72 k-points, 9 steps) on 16 vCPUs (AMD EPYC).", "Our DFT code, r²SCAN single point with band energies (40 atoms, 200 k-points, bands at 114 k-points, spin-polarised): 2.8 min on 16 vCPUs (AMD EPYC).", "Our DFT code, r²SCAN single point with density of states (40 atoms, 32 k-points, 256-point k-mesh for the density of states, spin-polarised): 89 s on 16 vCPUs (AMD EPYC).", "Our DFT code, r²SCAN+SOC single point with density of states (40 atoms, 32 k-points, 256-point k-mesh for the density of states): 13 min on 16 vCPUs (Intel Xeon).", "Together these used 6.7 vCPU-hours."]}}